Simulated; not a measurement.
{"formula": "NaLa4AuO8", "space_group": "Cmmm", "property": "electric field gradients and quadrupole couplings", "method": {"name": "r²SCAN", "program": "dft", "known_error": "These runs use's own PAW data, which differ from the ground state's."}, "notes": ["The gradients are for atoms at rest. Vzz is the tensor's principal value of largest size. A coupling is the size of eQVzz/h, for the isotope's tabulated quadrupole moment Q (Stone, IAEA, INDC(NDS)-0833, 2021). A site's number counts its element's sites in the structure's order.", "Spin–orbit coupling is left out, which can move the gradients at and beside Au. In our tests it moved some heavy elements' by next to nothing, and Bi's in Bi₂Se₃ by over half.", "The remaining notes are on the crystal's structure and ground state.", "In our tests on compounds of Rh, Ir, Pd, Pt or Au with oxygen or a halogen, the gap in r²SCAN was typically 30 to 50% narrower than HSE06's, which may itself be too wide."], "caution": "Some of these results are doubtful; see the notes after them.", "values": {"sites": {"Na": {"Vzz_1e21_V_per_m2": 4.06, "asymmetry": 0.01, "isotope": "23Na", "quadrupole_coupling_size_MHz": 10.2, "highest_NQR_line_MHz": 5.11}, "La1": {"Vzz_1e21_V_per_m2": -3.49, "asymmetry": 0.85, "isotope": "139La", "quadrupole_coupling_size_MHz": 17.4, "highest_NQR_line_MHz": 3.44}, "La2": {"Vzz_1e21_V_per_m2": -3.57, "asymmetry": 0.98, "isotope": "139La", "quadrupole_coupling_size_MHz": 17.8, "highest_NQR_line_MHz": 3.41}, "Au": {"Vzz_1e21_V_per_m2": 27.9, "asymmetry": 0.01, "Vzz_axis": "along b", "isotope": "197Au", "quadrupole_coupling_size_MHz": 369, "highest_NQR_line_MHz": 185}, "O1": {"Vzz_1e21_V_per_m2": 0.42, "asymmetry": 0.62, "isotope": "17O", "quadrupole_coupling_size_MHz": 0.259, "highest_NQR_line_MHz": 0.073}, "O2": {"Vzz_1e21_V_per_m2": 12.3, "asymmetry": 0.05, "isotope": "17O", "quadrupole_coupling_size_MHz": 7.61, "highest_NQR_line_MHz": 2.28}}}, "structure": {"cell": {"a": 5.859, "b": 12.353, "c": 5.86}, "sites": [["Na", "2a", 0, 0, 0], ["La", "4i", 0, 0.3504, 0], ["La", "4j", 0, 0.1508, 0.5], ["Au", "2c", 0.5, 0, 0.5], ["O", "8m", 0.25, 0.25, 0.2483], ["O", "8o", 0.2598, 0, 0.2603]], "relaxed_in": "r²SCAN", "starting_structure": "a guess, made by putting other elements into another crystal's structure, and relaxing or resizing it with learned potentials"}, "ground_state": {"method": "r²SCAN", "program": "dft", "energy_above_hull_meV_per_atom": 0, "magnetic_order": "none"}, "notes_on_the_results": {"notes": ["By Löwdin's projections in the DFT code, Au's d orbitals hold 8.99 electrons, and dxy + dx²−y² − (dxz + dyz)/2 − dz² is −0.62, with z along the axis of Vzz. These counts move charge from anions to cations, so they compare only between sites with like neighbours, and to about 0.03 electron. A positive imbalance makes Vzz more positive, but uneven p orbitals, which aren't counted, often outweigh it.", "The gradient at Au is less sure than the known error says. Those of linear gold(I) were 11 to 38% too small, and those of square-planar gold(III) up to 1.9 mm/s off, most of all where the measured one is near zero.", "Where the asymmetry is near 1, Vzz's sign and axis say little."]}, "run_times": {"this_property": ["r²SCAN single point with electric field gradients (14 atoms, 200 k-points): 19 s on 4 vCPUs (Intel Xeon).", "r²SCAN single point (14 atoms, 200 k-points): 28 s on 4 vCPUs (Intel Xeon).", "Together these used 3.1 vCPU-minutes."]}}